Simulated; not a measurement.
{"formula": "Zr2Cu", "space_group": "I4/mcm", "property": "orbital make-up of the electronic states", "method": {"name": "r²SCAN, with Löwdin's projections of the states", "program": "our DFT code", "known_error": "In our tests on 61 crystals, our DFT code and VASP agreed within 0.05 eV on a centre and 1 point on a share nine times in ten, but another choice of orbitals often changes a share by 10 to 60% of itself, and typically moves a centre by 0.1 eV, or by 0.3 for an early metal's d and 0.7 for a metal's p."}, "notes": ["Our DFT code projects the states on free atoms' orbitals, made orthogonal by Löwdin's method, and our own script averages over energy, so counts and shares are approximate.", "A shell's centre is the mean energy of the middle 80% of its filled states, over all its element's atoms, and its marks are the means around their 10% and 90% points. Its count includes its share of the bonds, so a formally empty shell has one too.", "Energies are from the Fermi level, and states are counted down to −12 eV, or −17 for Zr 4d. A shell may have gaps between its marks, so its centre is a mean and needn't be a level. Weight in a distant band can pull a mark far out, and the centre too.", "Densities of states are of both spins, and are converged to about 5%, except beside narrow peaks and in dips. Those at the Fermi level are averaged over about 0.1 eV, so beside a steep edge they take in its tail.", "The rest of the states lies in shells that aren't named, such as most elements' outer s, or in no orbital, as between the atoms. Most metals' empty p shells aren't projected on, so their neighbours' counts and shares take in part of that weight."], "structure": {"cell": {"a": 6.743, "c": 5.017}, "sites": [["Zr", "8h", 0.158, 0.658, 0], ["Cu", "4a", 0, 0, 0.25]], "relaxed_in": "r²SCAN", "starting_structure": "a calculated one from the Alexandria database"}, "values": {"filled_shells": {"Zr 4d": {"electrons_per_atom": 3.2, "centre_eV": -1.38, "lower_mark_eV": -3.9, "upper_mark_eV": -0.2}, "Cu 3d": {"electrons_per_atom": 9.6, "centre_eV": -3.61, "lower_mark_eV": -4.2, "upper_mark_eV": -2.7}}, "states_at_the_fermi_level_per_eV_per_atom": 1.29, "mean_states_per_eV_per_atom_in_ranges_from_the_fermi_level": {"−1.5 to 0 eV": 1.12, "−0.3 to 0 eV": 1.23, "0 to 0.3 eV": 1.16, "0 to 1.5 eV": 0.93}, "shares_at_the_fermi_level_percent": {"Zr 4d": 76, "Cu 3d": 4, "the rest": 20}, "states_at_the_fermi_level_per_eV_per_atom_of_its_element": {"Zr 4d": 1.48, "Cu 3d": 0.15}}, "ground_state": {"method": "r²SCAN", "program": "our DFT code", "energy_above_hull_meV_per_atom": 18, "magnetic_order": "none"}, "notes_on_the_results": {"notes": ["Within 1.5 eV of the Fermi level the density of states, per eV and atom and averaged over about 0.1 eV, is highest (1.49) at −1.05 eV. It stays above half of that from −1.23 to +0.53 eV. Within 1.5 eV of the Fermi level it is lowest (0.40) at −1.40 eV.", "The remaining notes are on the crystal's structure and ground state.", "The crystal lies 18 meV per atom above another structure of this formula, a measured one (COD 1524981) in space group I4/mmm."]}, "run_times": {"this_property": ["Our DFT code, r²SCAN single point with density of states (6 atoms, 9×9×9 k-mesh, 16×16×16 k-mesh for the density of states): 21 s on 16 vCPUs (Intel Xeon)."]}}